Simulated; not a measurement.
{"formula": "Rb6HgBr8", "space_group": "R-3", "property": "relaxed structure and formation energy", "method": {"name": "r²SCAN+rVV10", "program": "dft"}, "notes": ["A learned potential took the relaxation's first steps, and DFT finished it. No distortion of lower symmetry was looked for, except any that an order of spins or orbitals brings, so the crystal may be unstable against one.", "The values with spin–orbit coupling rest on a further run, with no atom moved. All the others leave it out.", "The hull is built from a list of measured and predicted phases of these elements, in the same method. Most of those were relaxed by a learned potential and then loosely by DFT, which in a few left the potential's cell as it was.", "A label such as Br1 counts that element's sites, in the structure's order.", "The formation energy is relative to bcc Rb, solid Hg and solid Br₂.", "Our list of phases has no other structure of this formula, so none was compared.", "The gap of a halide in r²SCAN+rVV10 is typically 25 to 35% too narrow, by our tests."], "values": {"formation_energy_eV_per_atom": -1.68, "energy_above_hull_meV_per_atom": 34, "cohesive_energy_eV_per_atom": 2.85, "band_gap_eV": 2.87, "gap_is_direct": false, "least_direct_gap_eV": 2.9, "density_g_per_cm3": 4.07, "volume_Å3_per_atom": 36.82, "magnetic_order": "none", "formation_energy_with_spin_orbit_eV_per_atom": -1.676, "band_gap_with_spin_orbit_eV": 2.78, "least_direct_gap_with_spin_orbit_eV": 2.78, "dimensions_of_bonding": 3, "is_polar": false, "nearest_neighbours_Å": {"Hg–Br": 2.86, "Rb–Br": 3.39}, "neighbours": {"Rb": "7 Br at 3.39 to 3.63 Å", "Hg": "6 Br at 2.86 Å [HgBr₆ octahedron]", "Br1": "6 Rb (3 at 3.40 and 3 at 3.45 Å)", "Br2": "1 Hg at 2.86 Å and 5 Rb at 3.39 to 3.63 Å"}, "shortest_distances_of_other_pairs_Å": {"Rb–Rb": 3.77}, "lowest_mixture_of_other_formulas": [{"formula": "Rb4HgBr6", "space_group": "R-3c", "share_of_atoms": 0.733, "formation_energy_eV_per_atom": -1.616, "structure_is_by_analogy": true}, {"formula": "RbBr", "space_group": "Pm-3m", "share_of_atoms": 0.267, "formation_energy_eV_per_atom": -1.985, "structure_is_from": "the Materials Project"}], "energy_above_that_mixture_meV_per_atom": 34}, "structure": {"cell": {"a": 9.861, "c": 19.678}, "sites": [["Rb", "18f", 0.0181, 0.4044, 0.9201], ["Hg", "3a", 0, 0, 0], ["Br", "6c", 0, 0, 0.3449], ["Br", "18f", 0.0088, 0.242, 0.083]], "relaxed_in": "r²SCAN+rVV10", "before_relaxation": {"source": "a calculated one from the Alexandria database", "space_group": "R-3", "cell": {"a": 10.143, "c": 20.187}, "sites": [["Rb", "18f", 0.0211, 0.4007, 0.9207], ["Hg", "3a", 0, 0, 0], ["Br", "6c", 0, 0, 0.3443], ["Br", "18f", 0.0117, 0.2406, 0.0827]]}}, "notes_on_the_results": {"notes": ["The RbBr in the mixture lies 3 meV per atom below its usual form, which is in space group Fm-3m (COD 9009737).", "No moments survive from a start with parallel spins.", "The band gap is indirect, from the zone-boundary point k = (0.5, 0, 0.5) to Γ. The least direct gap lies at Γ. Here k is in the reciprocal axes of the conventional cell."], "on_the_method": {"known_error": "On compounds with a large volume per atom in our tests, it missed measured formation enthalpies by 0.06 eV per atom and volumes by 1.7% on average. Its competing phases and elements may have used any of our builds. Put on one zero, their energies agreed within 0.13 meV per atom in nine of ten, but about one magnetic run in fifty ended in another state."}}, "run_times": {"relaxation_and_ground_state": ["The learned potential PET-MAD, first guess at the structure, which DFT may not use (15 atoms): 19 s on 4 vCPUs (Intel Xeon).", "r²SCAN+rVV10 single point (15 atoms, 3×3×3 k-mesh, spin-polarised): 17 s on 16 vCPUs (Intel Xeon).", "r²SCAN+rVV10 single point (15 atoms, 16 k-points): 13 s on 4 vCPUs (Intel Xeon).", "r²SCAN+rVV10 relaxation, 2 runs (15 atoms): 9 s (80 k-points, 2 steps) and 10 s (3×3×3 k-mesh, 6 steps) on 16 vCPUs (Intel Xeon).", "r²SCAN+rVV10 single point with band energies, 2 runs (15 atoms, 3×3×3 k-mesh): 5 s (bands at 44 k-points) and 10 s (bands at 26 k-points) on 16 vCPUs.", "r²SCAN+rVV10+SOC single point with band energies (15 atoms, 16 k-points, bands at 8 k-points): 6 s on 16 vCPUs (AMD EPYC).", "Together these used 17 vCPU-minutes."]}}